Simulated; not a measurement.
{"formula": "CaFeSi2O6", "space_group": "C2/c", "property": "the electronic and static permittivities, Born charges and optical vibrations at Γ", "method": {"name": "the dielectric response, starting from the crystal as relaxed in r²SCAN0", "program": "our DFT code", "run_in": "PBEsol+U", "as_run": ["Perturbation theory here doesn't take r²SCAN0 with spin, so the crystal was relaxed again in PBEsol+U, with a U of 3.5 eV on Fe. Its cell is then 1.2% larger, and its gap on the k-mesh is 2.73 eV."], "in_general": "Perturbation theory gives the electronic permittivity and Born charges, without dispersion corrections. Where it can't take the ground state's functional, the crystal is relaxed in another. Harmonic vibrations give the ions' part. Against measurements, r²SCAN's electronic permittivity was typically 5% off (HSE06's 2%), at worst 31% high or 66% low, and the top frequency 3%. Across 120 crystals, r²SCAN's static permittivity was typically 4% off below 20, and 21% above. Our DFT code gives the electrons' response and force constants. A repeat uses VASP. Our own scripts take slopes where VASP gives only forces or Berry phases, impose symmetry and sum rules, find the modes, and apply Gonze and Lee's formulas.", "caveats": ["In our tests on other crystals, without a U, PBEsol's electronic permittivity was typically 10% above measurement, and more at narrow gaps."]}, "notes": ["Perturbation theory here doesn't take r²SCAN0 with spin, so the crystal was relaxed again in PBEsol+U, with a U of 3.5 eV on Fe. Its cell is then 1.2% larger, and its gap on the k-mesh is 2.73 eV. In our tests on other crystals, without a U, PBEsol's electronic permittivity was typically 10% above measurement, and more at narrow gaps.", "Our DFT code calculated the response to a field and the vibrations at Γ by perturbation theory in PBEsol+U, for the relaxed crystal, in its magnetic order."], "values": {"electronic_permittivity": 3.36, "static_permittivity": 9.9, "refractive_index": 1.833, "birefringence": 0.035, "lowest_optical_vibration_at_Γ_in_cm⁻¹": 104, "highest_vibration_at_Γ_without_the_longitudinal_shift_in_cm⁻¹": 1026, "highest_vibration_at_Γ_with_the_longitudinal_shift_in_cm⁻¹": 1097}, "structure": {"cell": {"a": 9.794, "b": 8.99, "c": 5.228, "beta": 104.71}, "sites": [["Ca", "4e", 0, 0.2002, 0.25], ["Fe", "4e", 0, 0.591, 0.25], ["Si", "8f", 0.2118, 0.0925, 0.766], ["O", "8f", 0.12, 0.4091, 0.1541], ["O", "8f", 0.1362, 0.246, 0.6768], ["O", "8f", 0.1502, 0.019, 0.0054]], "relaxed_in": "r²SCAN0", "starting_structure": "a measured one from the Crystallography Open Database"}, "notes_on_the_results": {"notes": ["Electronic permittivity ε∞, with the ions held: 3.34 along b, and from 3.31 to 3.43 in the plane of a and c, with a mean of 3.36. Well below the gap and above the vibrations, the mean gives a refractive index of 1.833, and the birefringence is 0.035.", "Born charges in e, as means over directions: Ca +2.50, Fe +2.32, Si +3.26, O1 −1.87 (principal values −2.35, −1.70 and −1.56), O2 −1.88 (principal values −2.60, −1.69 and −1.34), O3 −1.92 (principal values −2.87, −1.50 and −1.40).", "Static permittivity, with the ions free and the cell held: 8.80 along b, and from 8.50 to 12.3 in the plane of a and c, with a mean of 9.87. Of the 6.51 that the ions add to the mean, 1.12 comes from the vibration at 117 cm⁻¹ (kinetic energy 42% Ca, 40% O and 15% Fe), 0.78 from that at 283 cm⁻¹ (40% O, 37% Ca and 14% Si) and 0.75 from that at 177 cm⁻¹ (39% Fe, 30% Ca and 27% O). The polar vibrations' mean frequency, weighted by what each adds and taken over inverse squares, is 197 cm⁻¹.", "Optical vibrations at Γ, without the longitudinal shift, run from 104 to 1026 cm⁻¹, and number 57. The lowest one's kinetic energy is 56% Ca, 16% Si, 16% O and 12% Fe, and the highest one's 58% O and 42% Si. With the field that a long polar wave brings, the highest frequency in any direction is 1097 cm⁻¹."]}, "run_times": {"this_calculation": ["Our DFT code, PBEsol+U single point, 4 runs (20 atoms, spin-polarised): from 9 s (30 k-points, light settings) to 27 s (48 k-points) on 4 vCPUs (Intel Xeon), summing to 67 s.", "Our DFT code, PBEsol+U single point (20 atoms, 180 k-points, spin-polarised): 15 s on 16 vCPUs (AMD EPYC).", "Our DFT code, PBEsol+U search for the lowest filling of the orbitals, 2 runs (20 atoms, 12 k-points, spin-polarised, light settings): 7 to 36 s each on 4 vCPUs (Intel Xeon).", "Our DFT code, PBEsol+U relaxation (20 atoms, 48 k-points, spin-polarised, 9 steps): 45 s on 16 vCPUs (AMD EPYC).", "Our DFT code, PBEsol+U single point with band energies, 2 runs (20 atoms, 180 k-points, spin-polarised): 16 s (bands at 14 k-points) and 31 s (bands at 98 k-points) on 16 vCPUs.", "Our DFT code, PBEsol+U DFPT Γ-point phonons, permittivity and Born charges with their ground state (20 atoms, 75 k-points, 144-point k-mesh for the field's response in a reduced basis, spin-polarised): 12 min on 16 vCPUs (AMD EPYC).", "Together these used 3.8 vCPU-hours."]}}